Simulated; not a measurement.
{"formula": "Rh2CuSn", "space_group": "Fm-3m", "property": "relaxed structure and ground state", "method": {"name": "B3LYP", "program": "dft", "in_general": "The crystal is relaxed with density functional theory in a plane-wave PAW code, using B3LYP, a hybrid functional that was fitted to molecules, with a fifth of exact exchange, with spin. DFT starts from a learned potential's guess (PET-MAD or PET-OMat) where that lies near the starting structure, and from the starting structure too where the guess goes far. A few collinear magnetic orders are tried wherever a moment survives, and the relaxation keeps the starting symmetry unless such an order lowers it. All this is at 0 K, for perfectly ordered crystals, without zero-point energy, spin–orbit coupling, a Hubbard U or long-range dispersion forces. Here r²SCAN relaxes each crystal first and searches its magnetic orders. B3LYP then relaxes it again on a coarser k-mesh, and its energy is corrected to the usual mesh by the change that r²SCAN shows between the two. In HSE06, where we tested it, that leaves an error of about 2 meV per atom in an insulator, and up to 20 in a metal. Where both functionals give a crystal no moments and a gap of over 0.15 eV, and r²SCAN shows that the coarser mesh displaces its structure, that is corrected in the same way."}, "notes": ["B3LYP began from r²SCAN's result, and ran on a coarser k-mesh. Its energy is corrected to the usual mesh by the change that r²SCAN shows between the two, which in a metal leaves it uncertain by 5 to 20 meV per atom."], "values": {"volume_Å3_per_atom": 15.22, "density_g_per_cm3": 10.58, "formation_energy_eV_per_atom": -0.425, "band_gap_eV": 0.0, "magnetic_order": "none"}, "structure": {"cell": {"a": 6.245}, "sites": [["Rh", "8c", 0.25, 0.25, 0.25], ["Cu", "4a", 0, 0, 0], ["Sn", "4b", 0.5, 0.5, 0.5]], "relaxed_in": "B3LYP", "starting_structure": "a measured one from the Crystallography Open Database", "before_relaxation": {"space_group": "Fm-3m", "cell": {"a": 6.146}, "sites": [["Rh", "8c", 0.25, 0.25, 0.25], ["Cu", "4a", 0, 0, 0], ["Sn", "4b", 0.5, 0.5, 0.5]]}}, "measured": ["Measured at an unlisted temperature: a = 6.146 Å (Suits, Solid State Communications 18, 423, 1976; COD 1525353). The relaxed volume is 4.9% larger."], "notes_on_the_results": {"notes": ["Relaxed Rh₂CuSn: space group Fm-3m, 4 atoms in the primitive cell, 15.22 Å³ per atom, 10.58 g/cm³", "Neighbours: Rh has 4 Cu at 2.70 Å, 4 Sn at 2.70 Å and 6 Rh at 3.12 Å. Cu has 8 Rh at 2.70 Å and 6 Sn at 3.12 Å. Sn has 8 Rh at 2.70 Å and 6 Cu at 3.12 Å.", "Formation energy: −0.425 eV per atom, from fcc Rh (space group Fm-3m), fcc Cu (space group Fm-3m) and grey Sn (space group Fd-3m).", "Magnetism: no moments. No lower state with moments came from a search in r²SCAN, or from a start with high spins in B3LYP.", "r²SCAN had relaxed the crystal to 14.56 Å³ per atom.", "Band gap (B3LYP): none, so it is a metal."]}, "run_times": {"this_calculation": ["r²SCAN single point, 6 runs (4 atoms): from 4 s (7×7×7 k-mesh) to 7 s (15×15×15 k-mesh) on 4 vCPUs, summing to 36 s.", "r²SCAN relaxation, 2 runs (4 atoms, 4 steps): 4 s (9×9×9 k-mesh) and 17 s (15×15×15 k-mesh) on 4 vCPUs (AMD EPYC).", "B3LYP single point, 3 runs (4 atoms, 7×7×7 k-mesh): from 15 s to 58 s (spin-polarised) on 16 vCPUs, summing to 2.2 min.", "B3LYP relaxation (4 atoms, 7×7×7 k-mesh, 5 steps): 91 s on 16 vCPUs (Intel Xeon).", "Together these used 63 vCPU-minutes."]}}